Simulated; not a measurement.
{"formula": "HfSnO4", "space_group": "Cmmm", "property": "shifts of the vibrations at Γ with pressure", "method": {"name": "harmonic modes at Γ, from force constants by perturbation theory in r²SCAN, in cells with 2% less and more volume, with the shape and atoms relaxed", "program": "The DFT code, with our own scripts for the modes and their slopes", "known_error": "In our tests on 14 insulators without moments, half of 62 measured slopes, all under 10 cm⁻¹ per GPa, were met within 0.4, and nine in ten within 1.1."}, "notes": ["A Grüneisen parameter is −d ln ν/d ln V, and a slope is that times the frequency over the bulk modulus, both at zero pressure and 0 K.", "In our tests, two codes' Grüneisen parameters differed by up to 0.15 for lines above 170 cm⁻¹, and mostly by up to 0.4 for those from 90 to 150, and none under 90 was compared. For a line near 90 cm⁻¹ that pressure softens fast, they were −5.9 and −4.4.", "Polar modes are taken at their transverse frequencies.", "The values leave out spin–orbit coupling.", "The remaining notes are on the crystal's structure and ground state.", "The gap in r²SCAN is typically 20 to 30% too narrow, by our tests."], "structure": {"cell": {"a": 6.779, "b": 6.831, "c": 3.201}, "sites": [["Hf", "2a", 0, 0, 0], ["Sn", "2c", 0.5, 0, 0.5], ["O", "4h", 0.1957, 0, 0.5], ["O", "4i", 0, 0.3062, 0]], "relaxed_in": "r²SCAN", "starting_structure": "a calculated one, made by putting other elements into a structure from the Materials Project or the Crystallography Open Database and relaxing it with the learned potential PET-OMat"}, "values": {"highest_mode_slope_cm-1_per_GPa": 5.7, "highest_mode_gruneisen_parameter": 1.55, "least_gruneisen_parameter_of_modes_from_50_cm-1": -6.6, "modes": [{"frequency_cm-1": 121, "symmetry": "B1u", "allowed_in": "infrared", "gruneisen_parameter": 0.4, "slope_cm-1_per_GPa": 0.2, "kinetic_energy_and_motion": "Sn 48%, Hf 45%"}, {"frequency_cm-1": 128, "symmetry": "B1g", "allowed_in": "Raman", "gruneisen_parameter": -6.6, "slope_cm-1_per_GPa": -3.9, "kinetic_energy_and_motion": "O 100%"}, {"frequency_cm-1": 220, "symmetry": "B3u", "allowed_in": "infrared", "gruneisen_parameter": -0.3, "slope_cm-1_per_GPa": -0.3, "kinetic_energy_and_motion": "O 50%, Hf 39%"}, {"frequency_cm-1": 228, "symmetry": "B2u", "allowed_in": "infrared", "gruneisen_parameter": 1.16, "slope_cm-1_per_GPa": 1.2, "kinetic_energy_and_motion": "O 54%, Hf 39%"}, {"frequency_cm-1": 256, "symmetry": "B2u", "allowed_in": "infrared", "gruneisen_parameter": 0.1, "slope_cm-1_per_GPa": 0.1, "kinetic_energy_and_motion": "Sn 54%, O 35%"}, {"frequency_cm-1": 283, "symmetry": "B3u", "allowed_in": "infrared", "gruneisen_parameter": 1.43, "slope_cm-1_per_GPa": 1.9, "kinetic_energy_and_motion": "Sn 54%, O 37%"}, {"frequency_cm-1": 348, "symmetry": "B1u", "allowed_in": "infrared", "gruneisen_parameter": 2.2, "slope_cm-1_per_GPa": 3.6, "kinetic_energy_and_motion": "O 84%; stretches Hf–O"}, {"frequency_cm-1": 392, "symmetry": "B1g", "allowed_in": "Raman", "gruneisen_parameter": 0.3, "slope_cm-1_per_GPa": 0.6, "kinetic_energy_and_motion": "O 100%"}, {"frequency_cm-1": 430, "symmetry": "B3g", "allowed_in": "Raman", "gruneisen_parameter": 1.63, "slope_cm-1_per_GPa": 3.3, "kinetic_energy_and_motion": "O 100%; stretches Sn–O"}, {"frequency_cm-1": 492, "symmetry": "B2g", "allowed_in": "Raman", "gruneisen_parameter": 1.46, "slope_cm-1_per_GPa": 3.4, "kinetic_energy_and_motion": "O 100%; stretches Hf–O"}, {"frequency_cm-1": 497, "symmetry": "B1u", "allowed_in": "infrared", "gruneisen_parameter": 1.62, "slope_cm-1_per_GPa": 3.8, "kinetic_energy_and_motion": "O 91%; stretches Sn–O"}, {"frequency_cm-1": 518, "symmetry": "B2u", "allowed_in": "infrared", "gruneisen_parameter": 2.08, "slope_cm-1_per_GPa": 5.0, "kinetic_energy_and_motion": "O 94%; stretches Hf–O and Sn–O"}, {"frequency_cm-1": 552, "symmetry": "B3u", "allowed_in": "infrared", "gruneisen_parameter": 2.5, "slope_cm-1_per_GPa": 6.5, "kinetic_energy_and_motion": "O 95%; stretches Sn–O and Hf–O"}, {"frequency_cm-1": 624, "symmetry": "Ag", "allowed_in": "Raman", "gruneisen_parameter": 1.88, "slope_cm-1_per_GPa": 5.5, "kinetic_energy_and_motion": "O 100%; stretches Hf–O and Sn–O"}, {"frequency_cm-1": 778, "symmetry": "Ag", "allowed_in": "Raman", "gruneisen_parameter": 1.55, "slope_cm-1_per_GPa": 5.7, "kinetic_energy_and_motion": "O 100%; stretches Hf–O and Sn–O"}], "bulk_modulus_GPa": 214, "percent_change_of_axes_for_1_percent_of_volume": {"a": 0.4, "b": 0.39, "c": 0.21}}, "ground_state": {"method": "r²SCAN", "program": "dft", "energy_above_hull_meV_per_atom": 26, "magnetic_order": "none"}, "notes_on_the_results": {"notes": ["A separate calculation of its harmonic spectrum, by frozen waves, found no imaginary mode at its own wavevectors."]}, "run_times": {"this_property": ["r²SCAN relaxation in a fixed cell, 6 runs (6 atoms, 512 k-points): from 7 s (1 step) to 11 s (3 steps) on 4 vCPUs (AMD EPYC), summing to 57 s.", "r²SCAN DFPT Γ-point phonons with their ground state, 3 runs (6 atoms, 128 k-points): 21 to 23 s each on 4 vCPUs (AMD EPYC), summing to 67 s.", "Together these used 8.3 vCPU-minutes."]}}